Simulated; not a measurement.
{"formula": "Sr2ZnSnO5", "space_group": "Cmc2_1", "property": "second-order optical susceptibility", "method": {"name": "r²SCAN perturbation theory to third order, for the electrons at low frequency with the ions held", "program": "The DFT code, with our own scripts for the figures over directions", "known_error": "In our tests on 17 crystals with gaps over 1.5 eV in r²SCAN, a main entry was typically 15% from the one measured with infrared light and at worst 3 times it, in NaNO₂, and small entries were far rougher."}, "notes": ["The response has local fields but no excitons, and keeps r²SCAN's own gap, which is about 2.4 eV on its k-mesh, though a mesh can miss the band edges.", "d is half of χ⁽²⁾, in Voigt's notation with x, y and z along a, b and c. Symmetry, and Kleinman's at low frequency, gives the entries that aren't listed, and all change sign in the inverted crystal.", "A powder's d is Kurtz and Perry's root mean square over orientations, which ignores phase matching. The largest d is a size, without its sign.", "Miller's ratio is the powder's d over the cube of the mean linear susceptibility.", "r²SCAN can make the gap of an oxide of Zn far too narrow and the electrons' response too large, as in our tests it made ZnO's d₃₃ three times what Zu et al. (arXiv:2304.14532) measured.", "Where a cation has a lone pair, as Pb, Bi and Sn can, r²SCAN can greatly overstate the polar distortion, as it did in PbTiO₃ and Sn₂P₂S₆.", "The values leave out spin–orbit coupling.", "The remaining notes are on the crystal's structure and ground state.", "The gap of an oxide of Zn, Cd, In or tetravalent Sn in r²SCAN is often half the real one."], "structure": {"cell": {"a": 3.305, "b": 14.142, "c": 10.568}, "sites": [["Sr", "4a", 0, 0.1007, 0], ["Sr", "4a", 0, 0.1309, 0.3769], ["Zn", "4a", 0, 0.4608, 0.2296], ["Sn", "4a", 0, 0.2143, 0.6637], ["O", "4a", 0, 0.067, 0.6385], ["O", "4a", 0, 0.28, 0.033], ["O", "4a", 0, 0.3055, 0.2901], ["O", "4a", 0, 0.357, 0.6814], ["O", "4a", 0, 0.4971, 0.8982]], "relaxed_in": "r²SCAN", "starting_structure": "a calculated one from the Alexandria database"}, "values": {"powder_d_pm_per_V": 0.54, "largest_d_with_pump_and_harmonic_polarised_alike_pm_per_V": 0.79, "light_polarised_for_that_d": "at θ = 56° from z and φ = 90° from x", "d_pm_per_V": {"d32": 0.71, "d31": -0.56, "d33": -0.16}, "refractive_indices_for_light_polarised": {"along a": 2.007, "along b": 1.989, "along c": 1.904}, "miller_ratio_pm_per_V": 0.023}, "ground_state": {"method": "r²SCAN", "program": "dft", "energy_above_hull_meV_per_atom": 67, "magnetic_order": "none"}, "run_times": {"this_property": ["r²SCAN DFPT Raman tensors and χ⁽²⁾ with their ground state (18 atoms, 147 k-points, 300-point k-mesh for the density and further k-points of its own for the field's response): 5.6 min on 16 vCPUs (Intel Xeon)."]}}